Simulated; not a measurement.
{"formula": "PuPd2Au4", "space_group": "I4/mmm", "property": "electric field gradients and quadrupole couplings", "method": {"name": "r²SCAN", "program": "our DFT code", "known_error": "These runs use our DFT code's usual PAW data, as the ground state did."}, "notes": ["The gradients are for atoms at rest. Vzz is the tensor's principal value of largest size. A coupling is the size of eQVzz/h, for the isotope's tabulated quadrupole moment Q (Stone, IAEA, INDC(NDS)-0833, 2021).", "Spin–orbit coupling is left out, which can move the gradients at and beside Pu and Au. In our tests it moved some heavy elements' by next to nothing, and Bi's in Bi₂Se₃ by over half.", "The gradients are those of the magnetic state, whose order, uneven filling of the orbitals or slight distortion can give a site a gradient or an asymmetry that the structure's symmetry forbids. Where it makes a site's atoms differ, the largest is given. An NQR line leaves out the hyperfine field of that order, which would split it.", "The remaining notes are on the crystal's structure and ground state.", "A partly filled 5f shell has several states in r²SCAN, and a calculation can end in one that is up to 0.1 eV per atom above the lowest, with another gap and another ranking of the magnetic orders. In our tests, r²SCAN's volumes for metals with moments on plutonium ran from 6% too small to 10% too large.", "The ground state's moments on plutonium are the spins alone, without the orbital moments that spin–orbit coupling brings. The real moments on plutonium, and their order, may be quite different, and in many such metals they vanish.", "DFT can miss strong correlation in the 5f bands of plutonium, so the real states at the Fermi level may be quite different.", "r²SCAN can give a metal moments that are too large, or that the real one lacks, and can choose the wrong order."], "caution": "Some of these results are doubtful; see the notes after them.", "values": {"sites": {"Pu": {"Vzz_1e21_V_per_m2": null}, "Pd": {"Vzz_1e21_V_per_m2": -3.49, "asymmetry": 0.0, "isotope": "105Pd", "quadrupole_coupling_size_MHz": 55.8, "highest_NQR_line_MHz": 16.7}, "Au": {"Vzz_1e21_V_per_m2": 21.0, "asymmetry": 0.86, "Vzz_axis": "at right angles to c (towards a neighbouring Pu)", "isotope": "197Au", "quadrupole_coupling_size_MHz": 278, "highest_NQR_line_MHz": 155}}}, "structure": {"cell": {"a": 6.985, "c": 5.394}, "sites": [["Pu", "2a", 0, 0, 0], ["Pd", "4d", 0, 0.5, 0.25], ["Au", "8h", 0.3022, 0.3022, 0]], "relaxed_in": "r²SCAN", "starting_structure": "a calculated one from the Alexandria database"}, "ground_state": {"method": "r²SCAN", "program": "our DFT code", "energy_above_hull_meV_per_atom": 0, "magnetic_order": "antiferromagnetic"}, "notes_on_the_results": {"notes": ["In 10²¹ V/m², Vzz comes out as +13.4 (asymmetry 0.00) at Pu. That isn't given as a value, since the f shell may be partly filled, and this calculation can't be relied on for which of its orbitals are filled.", "By Löwdin's projections in our DFT code, Au's d orbitals hold 9.67 electrons, and dxy + dx²−y² − (dxz + dyz)/2 − dz² is +0.03, with z along the axis of Vzz. These counts move charge from anions to cations, so they compare only between sites with like neighbours, and to about 0.03 electron. A positive imbalance makes Vzz more positive, but uneven p orbitals, which aren't counted, often outweigh it.", "The gradient at Pd is what is left of large parts that cancel. In our repeats of gradients over 0.3 × 10²¹ V/m² that passed our other checks, our DFT code's and VASP's sizes differed by over a quarter at 3 of 36 sites of Pd.", "The gradient at Au is less sure than the known error says. Those of linear gold(I) were 11 to 38% too small, and those of square-planar gold(III) up to 1.9 mm/s off, most of all where the measured one is near zero.", "At Pd, a coarser mesh of k-points may change the gradient by up to a quarter, or by 0.04 × 10²¹ V/m² where it is small.", "Where the asymmetry is near 1, Vzz's sign and axis say little."]}, "run_times": {"this_property": ["Our DFT code, r²SCAN single point with electric field gradients (28 atoms, 192 k-points, spin-polarised): 8.7 min on 16 vCPUs (Intel Xeon).", "Our DFT code, r²SCAN single point with electric field gradients on a coarser k-mesh as a check (28 atoms, 100 k-points, spin-polarised): 2.3 min on 16 vCPUs (Intel Xeon).", "Our DFT code, r²SCAN single point (28 atoms, 192 k-points, spin-polarised): 1.9 min on 16 vCPUs (AMD EPYC).", "Together these used 3.4 vCPU-hours."]}}